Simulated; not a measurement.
{"material": "amorphous B₂Si₂O₇ on 4H-SiC", "family": "amorphous insulators on GaN and silicon carbide", "design": {"channel": "4H-SiC", "host": "B", "guest": "Si", "share": 0.5, "nitrogen": 0}, "what": "one cell of amorphous B₂Si₂O₇", "formula": "B22O77Si22", "method": "Quenched from the melt with the learned potential PET-MAD, which also gave the vibrations, and relaxed with its cell in r²SCAN (our DFT code). The gap with vibrations is from one snapshot, so its difference from the gap at rest is noisy. A gap is at Γ. It passes over one filled level for every 20 anions, and up to as many empty ones that are spread over fewer than ten atoms. The optical permittivity is from r²SCAN in VASP.", "check_against_measurements": {"summary": "Barriers for holes were compared with 18 photoemission values from three groups, mostly of simple oxides on GaN. A change of insulator within one group's values was 0.63 eV off, against 1.03 eV for predicting no change, but among the metal oxides alone it was hardly better than predicting no change. Barriers for electrons failed the same check (1.6 eV off, no better than no change), and oxynitrides, the interface's own dipole and the other properties are unchecked.", "properties": {"barrier for holes": {"bar": "missed, with an error in a change of 0.63 eV, where 0.5 was allowed and predicting no change gives 1.03", "least_change_taken_as_resolved": "0.65 eV"}}, "failed": {"barrier for electrons": "an error in a change of 1.63 eV, against a bar of 0.50 and 1.60 for predicting no change"}}, "known_limit": "Against 12 measured cases on GaN and SiC, ten of this method's conduction edges were within about 0.8 eV, as often high as low. MgO's was about 3 eV too low, and that of an oxide of Al and Ti 1.5 eV too high. So a change in the barrier for electrons between insulators was no better than predicting none.", "caveats": ["By our own rule, a cell is partly crystallised if its cations' strongest Bragg peak is over half a perfect crystal's. Glassy ones have 0.15 to 0.4 of it, and some lie between.", "The hybrid's gaps of these glasses can miss those of real films by about 2 eV either way. Silica's is 9.9 eV against a measured 8.9 (Afanas'ev and Stesmans, 2000), and MgO's barriers on GaN are 2.3 eV for holes and 0.1 for electrons, against a measured 1.2 and 2.8 (Supardan and colleagues, 2019)."], "quench_ps": 13.8, "partly_crystallised": false, "density_g_cm3": 1.787, "optical_permittivity_zz": 1.951, "gap_ev": {"r2scan": 6.637, "hse06": 7.679, "dielectric_dependent_pbe0": 11.083, "dielectric_dependent_pbe0_with_vibrations": 10.756}, "cations": {"B": {"anions_around": 2.955, "median_bond_angstrom": 1.367}, "Si": {"anions_around": 4.0, "median_bond_angstrom": 1.62}}, "largest_force_left_ev_angstrom": 0.019, "structure_from_learned_potential": {"lattice_angstrom": [[12.4, 0.0, 0.0], [0.0, 12.4, 0.0], [0.0, 0.0, 12.4]], "sites_fractional": [["O", 0.7022, 0.4756, 0.5174], ["O", 0.3972, 0.4251, 0.6058], ["O", 0.7878, 0.2335, 0.2374], ["O", 0.268, 0.8232, 0.7338], ["O", 0.9523, 0.1404, 0.3286], ["O", 0.7038, 0.3016, 0.0587], ["O", 0.8996, 0.631, 0.1678], ["Si", 0.1678, 0.7924, 0.6558], ["O", 0.4044, 0.9099, 0.8358], ["O", 0.2683, 0.1629, 0.8572], ["O", 0.6183, 0.3653, 0.2383], ["O", 0.4458, 0.2835, 0.3167], ["O", 0.5402, 0.4088, 0.4334], ["O", 0.2492, 0.0634, 0.2186], ["B", 0.98, 0.562, 0.8758], ["O", 0.0943, 0.4834, 0.6566], ["Si", 0.8883, 0.0665, 0.4168], ["B", 0.2322, 0.0989, 0.5056], ["O", 0.0077, 0.6718, 0.8821], ["Si", 0.8699, 0.3813, 0.844], ["O", 0.2205, 0.4151, 0.1678], ["Si", 0.2797, 0.6142, 0.3886], ["Si", 0.3248, 0.4969, 0.1777], ["B", 0.8582, 0.9463, 0.2411], ["Si", 0.9959, 0.326, 0.0594], ["O", 0.9669, 0.5118, 0.3284], ["B", 0.2102, 0.3646, 0.0694], ["O", 0.9706, 0.7202, 0.3461], ["O", 0.9632, 0.2178, 0.1252], ["B", 0.7662, 0.2355, 0.4963], ["B", 0.321, 0.4252, 0.9115], ["B", 0.1044, 0.6264, 0.9193], ["O", 0.2303, 0.0684, 0.0129], ["O", 0.1223, 0.3107, 0.0331], ["Si", 0.9143, 0.5065, 0.2078], ["O", 0.1959, 0.6697, 0.9568], ["B", 0.9352, 0.0366, 0.6264], ["O", 0.0615, 0.7643, 0.1575], ["O", 0.9631, 0.0357, 0.5182], ["O", 0.8248, 0.2782, 0.5784], ["Si", 0.9353, 0.2545, 0.6431], ["O", 0.026, 0.5992, 0.5202], ["B", 0.9569, 0.8517, 0.6741], ["O", 0.7999, 0.4452, 0.2016], ["O", 0.5304, 0.8098, 0.5373], ["B", 0.4843, 0.3125, 0.416], ["O", 0.5696, 0.332, 0.6857], ["O", 0.9163, 0.3329, 0.956], ["O", 0.226, 0.8651, 0.1111], ["Si", 0.6326, 0.2953, 0.7947], ["B", 0.4678, 0.8986, 0.5576], ["O", 0.3257, 0.7363, 0.3897], ["B", 0.0867, 0.5838, 0.6115], ["B", 0.1166, 0.8548, 0.1354], ["O", 0.2497, 0.1103, 0.4017], ["O", 0.4852, 0.9614, 0.6467], ["O", 0.2126, 0.0894, 0.6015], ["O", 0.338, 0.5454, 0.2964], ["Si", 0.2022, 0.9972, 0.1158], ["O", 0.3851, 0.921, 0.4888], ["O", 0.0774, 0.5158, 0.9128], ["B", 0.2782, 0.6003, 0.9874], ["Si", 0.4553, 0.3082, 0.6236], ["O", 0.3219, 0.5356, 0.9094], ["O", 0.9147, 0.7515, 0.6563], ["O", 0.614, 0.12, 0.9682], ["O", 0.9377, 0.1301, 0.6827], ["Si", 0.5148, 0.9131, 0.7663], ["B", 0.815, 0.7202, 0.6236], ["O", 0.0749, 0.9602, 0.1376], ["O", 0.6, 0.987, 0.8308], ["O", 0.5062, 0.2426, 0.1075], ["O", 0.2328, 0.925, 0.3492], ["O", 0.4363, 0.4337, 0.1584], ["Si", 0.595, 0.2433, 0.0112], ["O", 0.0355, 0.2931, 0.5681], ["O", 0.7831, 0.1328, 0.4586], ["B", 0.6437, 0.3966, 0.4699], ["O", 0.1989, 0.8218, 0.5327], ["Si", 0.7309, 0.3369, 0.1829], ["O", 0.8887, 0.5125, 0.8463], ["O", 0.8534, 0.0357, 0.1757], ["Si", 0.6067, 0.7524, 0.6273], ["O", 0.6535, 0.1651, 0.7853], ["O", 0.2265, 0.3856, 0.5276], ["O", 0.0645, 0.8619, 0.691], ["Si", 0.4978, 0.3304, 0.2054], ["O", 0.8669, 0.8442, 0.1995], ["Si", 0.9465, 0.7428, 0.2183], ["O", 0.1417, 0.6645, 0.6625], ["O", 0.7315, 0.7917, 0.617], ["B", 0.2428, 0.0675, 0.9034], ["O", 0.2976, 0.3693, 0.003], ["Si", 0.2869, 0.8489, 0.4413], ["O", 0.1795, 0.2972, 0.7187], ["O", 0.3074, 0.5582, 0.5037], ["O", 0.7997, 0.6137, 0.5971], ["O", 0.9895, 0.4369, 0.128], ["O", 0.1536, 0.6145, 0.3582], ["O", 0.3848, 0.2224, 0.6912], ["O", 0.8533, 0.9576, 0.3518], ["O", 0.7442, 0.3605, 0.8149], ["B", 0.7005, 0.5699, 0.5728], ["B", 0.2444, 0.0311, 0.3228], ["Si", 0.8907, 0.1567, 0.213], ["B", 0.6225, 0.0902, 0.8612], ["O", 0.3427, 0.3687, 0.8219], ["B", 0.3116, 0.4563, 0.5452], ["O", 0.5604, 0.3115, 0.9039], ["O", 0.8981, 0.9445, 0.6735], ["Si", 0.1331, 0.3644, 0.6176], ["O", 0.3078, 0.595, 0.0925], ["O", 0.2263, 0.9746, 0.8457], ["O", 0.9398, 0.3287, 0.7489], ["Si", 0.2904, 0.2582, 0.7736], ["B", 0.2982, 0.9029, 0.8043], ["O", 0.6857, 0.2951, 0.4522], ["O", 0.4628, 0.2512, 0.5047], ["Si", 0.028, 0.6104, 0.3913], ["O", 0.5626, 0.7921, 0.7445], ["O", 0.6077, 0.6228, 0.604]]}, "structure_after_r2scan": {"lattice_angstrom": [[13.126, -0.132, -0.774], [-0.132, 12.029, 0.131], [-0.774, 0.131, 12.336]], "sites_fractional": [["O", 0.705, 0.4717, 0.5181], ["O", 0.3948, 0.4244, 0.5966], ["O", 0.7826, 0.2509, 0.2588], ["O", 0.2838, 0.8269, 0.7238], ["O", 0.9399, 0.1491, 0.3557], ["O", 0.6957, 0.2962, 0.0657], ["O", 0.8937, 0.6429, 0.1607], ["Si", 0.1803, 0.7979, 0.6446], ["O", 0.432, 0.8757, 0.8412], ["O", 0.3118, 0.1294, 0.8492], ["O", 0.6156, 0.3791, 0.2296], ["O", 0.4616, 0.2727, 0.3032], ["O", 0.5423, 0.4038, 0.4329], ["O", 0.2418, 0.0797, 0.2065], ["B", 0.9745, 0.5706, 0.8772], ["O", 0.1227, 0.4788, 0.6703], ["Si", 0.8828, 0.0665, 0.4372], ["B", 0.2314, 0.114, 0.4913], ["O", 0.0105, 0.6804, 0.864], ["Si", 0.8632, 0.3876, 0.841], ["O", 0.2194, 0.4109, 0.1508], ["Si", 0.2635, 0.6066, 0.3775], ["Si", 0.3174, 0.4957, 0.1744], ["B", 0.8502, 0.9511, 0.257], ["Si", 0.9759, 0.3261, 0.0688], ["O", 0.9561, 0.5086, 0.3254], ["B", 0.1835, 0.3537, 0.059], ["O", 0.9844, 0.7224, 0.3451], ["O", 0.9394, 0.2291, 0.1485], ["B", 0.7653, 0.2303, 0.4976], ["B", 0.3047, 0.4055, 0.9177], ["B", 0.1024, 0.6305, 0.9076], ["O", 0.2216, 0.0739, 0.9952], ["O", 0.0915, 0.2994, 0.0505], ["Si", 0.9031, 0.5136, 0.1995], ["O", 0.1978, 0.6694, 0.9327], ["B", 0.9426, 0.0427, 0.6566], ["O", 0.0421, 0.786, 0.1549], ["O", 0.9559, 0.0398, 0.5472], ["O", 0.8387, 0.2839, 0.5646], ["Si", 0.938, 0.2661, 0.6521], ["O", 0.0476, 0.5827, 0.515], ["B", 0.9792, 0.8543, 0.6742], ["O", 0.7896, 0.4594, 0.1874], ["O", 0.5475, 0.8117, 0.5413], ["B", 0.4853, 0.3065, 0.4087], ["O", 0.569, 0.3302, 0.6735], ["O", 0.8996, 0.3256, 0.9556], ["O", 0.2006, 0.8745, 0.1101], ["Si", 0.6346, 0.298, 0.7892], ["B", 0.4751, 0.8872, 0.5602], ["O", 0.301, 0.7348, 0.3764], ["B", 0.1088, 0.5771, 0.613], ["B", 0.0974, 0.8743, 0.1266], ["O", 0.2453, 0.131, 0.3888], ["O", 0.4855, 0.9461, 0.6546], ["O", 0.2158, 0.0962, 0.5853], ["O", 0.3248, 0.5375, 0.2972], ["Si", 0.1889, 0.0116, 0.1013], ["O", 0.3911, 0.904, 0.4862], ["O", 0.0662, 0.5204, 0.9227], ["B", 0.2705, 0.5957, 0.9811], ["Si", 0.453, 0.3066, 0.615], ["O", 0.3089, 0.519, 0.9183], ["O", 0.9262, 0.7616, 0.6358], ["O", 0.5942, 0.1213, 0.9668], ["O", 0.9372, 0.1416, 0.7061], ["Si", 0.5294, 0.8947, 0.7742], ["B", 0.8256, 0.7297, 0.617], ["O", 0.066, 0.9855, 0.114], ["O", 0.6086, 0.9792, 0.8405], ["O", 0.502, 0.2589, 0.0879], ["O", 0.2347, 0.9392, 0.3433], ["O", 0.4229, 0.4359, 0.1581], ["Si", 0.5878, 0.2499, 0.0038], ["O", 0.0379, 0.2925, 0.5908], ["O", 0.7778, 0.124, 0.4642], ["B", 0.6424, 0.3893, 0.4748], ["O", 0.2032, 0.8268, 0.5214], ["Si", 0.7218, 0.3472, 0.1863], ["O", 0.8818, 0.5231, 0.8524], ["O", 0.8347, 0.0472, 0.1954], ["Si", 0.6277, 0.7518, 0.6349], ["O", 0.6526, 0.1638, 0.7941], ["O", 0.2204, 0.3739, 0.5364], ["O", 0.0827, 0.8636, 0.6739], ["Si", 0.499, 0.3355, 0.1955], ["O", 0.8631, 0.8531, 0.2076], ["Si", 0.944, 0.7542, 0.2182], ["O", 0.158, 0.6667, 0.6601], ["O", 0.7459, 0.7967, 0.6337], ["B", 0.2681, 0.0474, 0.9057], ["O", 0.2418, 0.3434, 0.976], ["Si", 0.2836, 0.8501, 0.4345], ["O", 0.2019, 0.2813, 0.7298], ["O", 0.2892, 0.5543, 0.4991], ["O", 0.806, 0.6238, 0.5785], ["O", 0.9711, 0.4467, 0.1235], ["O", 0.1424, 0.595, 0.3392], ["O", 0.3942, 0.2248, 0.6925], ["O", 0.855, 0.9531, 0.3689], ["O", 0.7434, 0.3646, 0.8003], ["B", 0.7111, 0.5715, 0.5678], ["B", 0.2418, 0.0477, 0.3123], ["Si", 0.8751, 0.1704, 0.236], ["B", 0.6185, 0.0881, 0.8673], ["O", 0.3608, 0.3502, 0.8516], ["B", 0.3016, 0.45, 0.5435], ["O", 0.5715, 0.3236, 0.8911], ["O", 0.933, 0.9451, 0.7113], ["Si", 0.145, 0.3546, 0.6311], ["O", 0.2995, 0.601, 0.0901], ["O", 0.2703, 0.9398, 0.8759], ["O", 0.933, 0.3504, 0.7503], ["Si", 0.3151, 0.2437, 0.7809], ["B", 0.3282, 0.8822, 0.8122], ["O", 0.6757, 0.2824, 0.4638], ["O", 0.4497, 0.2504, 0.4947], ["Si", 0.0328, 0.6023, 0.3856], ["O", 0.5881, 0.7807, 0.7508], ["O", 0.6296, 0.6196, 0.6079]]}, "run_times": ["r²SCAN and HSE06 on the channel's crystal in our DFT code (8 atoms): 8 s on 16 vCPUs (Intel Xeon).", "melt, quench and vibrations of the glass with PET-MAD, 6 runs (121 atoms): 1,122 to 1,188 s each on 4 vCPUs (Intel Xeon).", "r²SCAN relaxation of the glass in our DFT code, 6 runs (121 atoms): 136 to 361 s each on 16 vCPUs (AMD EPYC, Intel Xeon).", "levels of the glass in our DFT code, once with HSE06 and twice with dielectric-dependent PBE0, 6 runs (121 atoms): 180 to 384 s each on 16 vCPUs (AMD EPYC, Intel Xeon).", "melt and quench of the insulator on the channel with PET-MAD, 10 runs (290 atoms): 1,179 to 2,809 s each on 16 vCPUs (AMD EPYC).", "r²SCAN relaxation of the stack in our DFT code, 10 runs (386 atoms): 188 to 384 s each on 16 vCPUs (AMD EPYC, Intel Xeon)."]}